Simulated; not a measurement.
{"formula": "CeCu3Cl8", "space_group": "C2/m", "property": "magnetic ground state among collinear orders", "method": {"name": "r²SCAN+rVV10", "program": "dft", "known_error": "On compounds of Ce, Yb and the actinides in our tests, it told rightly whether a magnet has a net moment or is an antiferromagnet in 29 of 41, and gave moments to 30 of 43 that have no magnetic order. Its competing phases and elements may have used any of our builds. Put on one zero, their energies agreed within 0.13 meV per atom in nine of ten, but about one magnetic run in fifty ended in another state."}, "notes": ["The moments are spins alone, and a site's is that within a sphere whose radius is about 0.4 of its atom's shortest bond.", "A label such as Cu1 counts that element's sites, in the structure's order.", "r²SCAN leaves the 4f electron of trivalent Ce at the Fermi level, which can make an insulator a metal. A partly filled 4f shell has several states in r²SCAN, and a calculation can end in one that is up to 0.1 eV per atom above the lowest. r²SCAN binds monovalent Cu in halides too weakly against divalent Cu and the metal, by 0.3 to 0.5 eV for each Cu atom in our tests against measurement. So it makes the real CuCl, CuBr and CuI unstable, and halides with less Cu too stable.", "Without a U, r²SCAN+rVV10 can turn an insulating oxide or halide with moments into a metal.", "r²SCAN+rVV10 can give a metal moments that are too large, or that the real one lacks, and can choose the wrong order.", "The moment on Ce is the spin alone, without the orbital moment, which opposes the spin and is usually larger."], "caution": "Some of these results are doubtful; see the notes after them.", "values": {"magnetic_order": "ferrimagnetic", "kind_of_order_is_decided_in_this_method": false, "net_moment_μB_per_formula_unit": 1.0, "magnetisation_T": 0.042, "site_moments_μB": {"Ce": -0.68, "Cu1": 0.35, "Cu2": 0.38, "Cl1": 0.08, "Cl2": 0.08, "Cl3": 0.05}, "spin_polarisation_at_fermi_level_percent": -100, "whole_band_gap_of_the_insulating_spin_eV": 2.04, "list_of_orders": [{"order": "the ground state's order (spins opposed in none of the Cu2–Cu2 pairs at 3.55 Å, none of the Cu1–Cu2 pairs at 3.78 Å, none at 6.11 Å, none of the Cu2–Cu2 pairs at 6.42 Å and all of the Ce–Cu1 pairs at 3.55 Å)", "energy_meV_per_magnetic_atom": 0}, {"order": "spins opposed in none of the Cu2–Cu2 pairs at 3.55 Å, half of the Cu1–Cu2 pairs at 3.78 Å, half at 6.11 Å, all of the Cu2–Cu2 pairs at 6.42 Å and all of the Ce–Cu1 pairs at 3.55 Å", "energy_meV_per_magnetic_atom": 2.6}, {"order": "spins opposed in none of the Cu2–Cu2 pairs at 3.55 Å, all of the Cu1–Cu2 pairs at 3.78 Å, all at 6.11 Å, none of the Cu2–Cu2 pairs at 6.42 Å and all of the Ce–Cu1 pairs at 3.55 Å", "energy_meV_per_magnetic_atom": 4.2}, {"order": "spins opposed in all of the Cu2–Cu2 pairs at 3.55 Å, half of the Cu1–Cu2 pairs at 3.78 Å, half at 6.11 Å, all of the Cu2–Cu2 pairs at 6.42 Å and all of the Ce–Cu1 pairs at 3.55 Å", "energy_meV_per_magnetic_atom": 4.3}]}, "structure": {"cell": {"a": 12.831, "b": 7.098, "c": 7.038, "beta": 120.78}, "sites": [["Ce", "2a", 0, 0, 0], ["Cu", "2b", 0, 0.5, 0], ["Cu", "4f", 0.25, 0.25, 0.5], ["Cl", "4i", 0.2488, 0, 0.2567], ["Cl", "4i", 0.2474, 0, 0.7109], ["Cl", "8j", 0.0034, 0.277, 0.7492]], "relaxed_in": "r²SCAN+rVV10", "starting_structure": "a calculated one from the Alexandria database"}, "ground_state": {"method": "r²SCAN+rVV10", "program": "dft", "energy_above_hull_meV_per_atom": 84}, "notes_on_the_results": {"notes": ["By their coarse meshes of k-points, the list's energies can be several meV off.", "The polarisation is averaged over about 0.1 eV, and is negative since it favours the minority spin.", "The magnetic order is undecided, since the lowest states are too close to rank with confidence. One of them has opposed spins and no net moment, and the values are for another. Spins are opposed in all of the Ce–Cu1 pairs at 3.55 Å and in none of the Cu2–Cu2 pairs at 3.55 Å.", "This is the lowest state found from 26 collinear starts. The list's distances and energies, per Ce or Cu atom, are from rougher runs with fewer k-points, on the structure relaxed from parallel spins. Some spins of a parallel start turned over by themselves, so there is no relaxed parallel state to compare with. The list leaves out further states, from +4.5 up.", "It is a half-metal, with its gap in the majority spin."]}}